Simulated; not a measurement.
{"film": "amorphous InGaZnO₄ (cooled at 270 K/ps)", "defect": "one added H", "method": "Plane-wave PAW DFT in VASP 6.6.1, with the potentials In_d, Ga_d_GW, Zn, O and H, at 450 eV, in a periodic amorphous cell of about 72 metal atoms, made self-consistent at the one k-point (¼, ¼, ¼). Each run begins with a rough one in PBEsol, which in a charged cell gives a BRMIX warning, as it starts from neutral atoms. Every run is a single point at a structure that r²SCAN relaxed in our DFT code, in a cell that a learned potential had quenched. A defect's structure is a minimum from a search about one site. It needn't be the lowest there, nor its charge the stable one. The cell has one defect for about 100 O, and a uniform background cancels any charge. Its O are matched to the perfect film's by the least movement, which also names any vacant site, and a distance from the defect is from the nearest of that site and its H. r²SCAN and LAK are meta-GGAs, and HSE06 is a screened hybrid. A quadrupole coupling, as NMR sees it, is C_Q = eQV_zz/h, where V_zz is the largest principal value in size of the electric field gradient at the nucleus, with the atoms at rest and no spin. η is that tensor's asymmetry, from 0 to 1, and near 1 the sign of C_Q means little. Q is 2.85783 for ²H, −25.58 for ¹⁷O, 772 for ¹¹⁵In, 107 for ⁷¹Ga and 122 for ⁶⁷Zn, in mb (Pyykkö, Mol. Phys. 116, 1328, 2018), the last good to 8%. The cores are frozen, so their polarisation is left out. The atoms described are any H, any hydroxyl's O, the nearest metal to any H on metal and, where electrons are trapped, the nearby metal or pair of metals whose spheres gain most s electrons in r²SCAN. Beside an H, those must also match the metals that hold the electrons in our DFT code. If that leaves no O or no metal, the most changed one is added, which is that within 4 Å whose 1s level the defect moves most, up or down. In, Ga and Zn count as bonded to O within 2.65, 2.35 and 2.5 Å, and to H within 2.45, 2.2 and 2.25, and H to O within 1.3.", "film's_making": "The film is modelled by 8 cubic, periodic and stoichiometric cells of 168 atoms, with no surface and no hydrogen of their own. A learned potential cooled each from a melt, at 270 K/ps from 1,900 to 700 K, at no pressure. r²SCAN relaxed the cells to zero pressure, though a cube keeps a shear stress of about 1 GPa, and aged them: it put a vacancy (neutral, and +2) or a proton at each O, or a hydride beside each metal atom, relaxed, undid that and relaxed again, and kept any form that was over 0.04 eV lower with no O–O or metal–metal bond. A wider search can still find lower ones. A sputtered or ALD film isn't made so, and its structure may differ.", "known_errors": "Against PySCF's r²SCAN with all electrons in 11 small molecules, the gradients at In, Ga and Zn were on average 10 to 12% too small with the usual potentials, and 2 to 4% with semicore ones, which free the next s and p shells. With either they were about 4% too small at O, and 3% too large at H. In four cells of amorphous InGaZnO₄, semicore potentials raised In's by 10%, Ga's by 9% and Zn's by 4%. No value here is corrected for that. In five defects' cells with the usual potentials, a cutoff of 600 eV or four k-points moved an element's in r²SCAN by under 1% on average. No larger cell was tried, and no second code has repeated a film.", "lab_check": "Against seven measured couplings of Zn, Ga and O in crystalline oxides and hydroxides, r²SCAN's median miss was 20%, which misses our bar of 15%, LAK's 20% and HSE06's 18%. r²SCAN's were 20 to 26% too small at three Ga, 43% at the one Zn, and up to 17% too large at three O. With semicore potentials, which we tried afterwards, its median miss was 18%. We found none at In or H, or in a film.", "series": "Quadrupole couplings: added H atoms in amorphous InGaZnO₄ (cooled at 270 K/ps)", "cell": {"name": "cell 6, site 100", "atoms_with_no_defect": "In24 Ga24 Zn24 O96", "side_Å": 12.91, "film's_density_g/cm³": 5.75}, "charge": "−1", "hydrogen_is": "H on metal", "atoms_within_4_Å_of_the_defect_or_described_below,_by_their_numbers_in_this_cell,_xyz_in_Å": "H 168: 0.00 0.00 0.00; In 7: -1.46 0.44 0.86; Zn 65: 1.89 0.33 -0.51; Zn 69: -0.68 -0.08 -2.40; O 111: 1.93 0.91 1.34; O 158: 1.21 -0.28 -2.23; O 109: -2.42 -0.20 -1.40; O 147: -1.39 -1.50 2.24; O 97: -0.71 1.58 2.57; Ga 32: 0.90 2.25 2.04; O 74: -0.81 1.91 -2.42; Zn 61: -0.16 -2.77 1.60; O 114: 0.68 -3.15 -0.02; In 22: 1.34 -2.38 -1.84; O 100: -2.39 2.27 -0.11; O 89: -0.70 -2.27 -2.43; O 143: 0.40 3.39 0.62; O 125: 3.13 -1.36 -0.82; O 122: -3.35 0.50 1.67; O 163: 3.34 1.36 -1.31; Ga 29: -1.30 3.71 0.11; O 91: -2.65 -2.94 0.01; In 0: -2.73 -2.19 -1.92; In 9: -2.89 1.72 -2.16", "about_this_form": ["This form came from a search for H on metal, which usually isn't the lowest at this charge: in r²SCAN a hydroxyl beside a metal–metal bond is often lower.", "The film doesn't go back once this defect is undone, so its changes include a lasting rearrangement."], "nuclei": [{"nucleus": "²H of atom 168", "is": "an H on metal", "neighbours_(and_how_many_O_each_metal_has)": "In at 1.75 Å (5 O), Zn at 1.99 Å (4 O); nearest O at 2.52 and 2.55 Å", "C_Q_MHz": {"r²SCAN": 0.066, "LAK": 0.069, "HSE06": 0.068}, "η": {"r²SCAN": 0.07, "LAK": 0.08, "HSE06": 0.07}}, {"nucleus": "¹⁷O of atom 158", "is": "the most changed O within 4 Å", "neighbours_(and_how_many_O_each_metal_has)": "Zn at 1.90 Å (5 O), Zn at 1.95 Å (4 O), Ga at 2.03 Å (6 O), In at 2.14 Å (6 O)", "from_the_defect_Å": 2.55, "in_the_perfect_film": "Zn at 1.90 Å (4 O), Zn at 2.03 Å (5 O), In at 2.14 Å (6 O), In at 2.28 Å (5 O)", "moved_from_there_Å": 2.0, "in_the_perfect_film_in_r²SCAN": {"C_Q_MHz": -3.85, "η": 0.27}, "C_Q_MHz": {"r²SCAN": -2.76, "LAK": -2.65, "HSE06": -2.74}, "η": {"r²SCAN": 0.38, "LAK": 0.38, "HSE06": 0.42}}, {"nucleus": "¹¹⁵In of atom 7", "is": "the nearest metal to an H on metal", "neighbours": "O at 2.06, 2.19, 2.27, 2.38 and 2.54 Å; H at 1.75 Å; nearest metal Zn at 3.09 Å", "from_the_defect_Å": 1.75, "in_the_perfect_film": "O at 2.10, 2.14, 2.21, 2.27, 2.33 and 2.45 Å; nearest metal In at 3.15 Å", "moved_from_there_Å": 0.15, "in_the_perfect_film_in_r²SCAN": {"C_Q_MHz": -238, "η": 0.35}, "C_Q_MHz": {"r²SCAN": -482, "LAK": -480, "HSE06": -507}, "η": {"r²SCAN": 0.2, "LAK": 0.2, "HSE06": 0.2}}], "other_atoms_within_4_Å": {"columns": "the atom (and its neighbours), its distance from the defect in Å, C_Q in MHz in the perfect film in r²SCAN, the same here in r²SCAN, LAK and HSE06, and η here in r²SCAN", "rows": ["Zn 65 (4 O and 1 H, was 4 O) 1.99 35.4 26.8 27.6 27.7 0.69", "Zn 69 (5 O) 2.50 27.0 23.0 23.3 23.2 0.68", "O 111 (InGaZn) 2.52 5.57 6.19 5.80 6.39 0.14", "O 109 (In3Zn) 2.80 2.37 -1.71 -1.54 -1.91 0.71", "O 147 (In3Zn) 3.03 2.39 2.77 2.66 2.87 0.10", "O 97 (InGaZn) 3.10 5.50 4.95 4.56 5.16 0.53", "Ga 32 (4 O) 3.17 18.6 15.8 15.8 16.4 0.65", "O 74 (InGaZn) 3.19 -4.02 -4.56 -4.33 -4.77 0.39", "Zn 61 (3 O) 3.20 48.5 46.5 47.4 47.5 0.66", "O 114 (In2Zn) 3.22 3.11 4.49 4.08 4.74 0.65", "In 22 (6 O, was 5 O) 3.29 366 201 198 209 0.91", "O 100 (In2GaZn) 3.30 -1.54 -1.66 -1.62 1.72 0.96", "O 89 (In3Zn) 3.40 -3.60 2.85 2.61 3.02 0.72", "O 143 (InGa2) 3.47 -4.40 -4.39 -4.16 -4.53 0.98", "O 125 (InGa2Zn) 3.51 3.84 2.79 2.59 2.95 0.36", "O 122 (In2Zn2) 3.78 4.62 4.47 4.16 4.73 0.71", "O 163 (GaZn3) 3.84 2.18 2.38 2.25 2.46 0.47", "Ga 29 (4 O) 3.94 17.4 18.4 18.5 19.2 0.63", "O 91 (In2Ga) 3.96 6.02 5.58 5.23 5.82 0.51", "In 0 (5 O) 3.99 -253 -125 -124 -133 0.83", "In 9 (5 O) 4.00 354 353 350 372 0.17"]}, "run_times": ["r²SCAN ground state, with core levels and field gradients, in VASP, 2 runs (168 to 169 atoms): 667 to 670 s each on 16 vCPUs (Intel Xeon).", "LAK ground state, with core levels and field gradients, in VASP (169 atoms): 727 s on 16 vCPUs (Intel Xeon).", "HSE06 ground state, with core levels and field gradients, in VASP (169 atoms): 3,716 s on 16 vCPUs (AMD EPYC)."]}